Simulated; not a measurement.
{"formula": "La2AgGa", "space_group": "Fm-3m", "property": "relaxed structure and formation energy", "method": {"name": "r²SCAN", "program": "dft", "known_error": "On alloys and other crystals with few anions or none in our tests, it missed measured formation enthalpies by 0.05 eV per atom and volumes by 1.5% on average. Its competing phases and elements may have used any of our builds. Put on one zero, their energies agreed within 0.13 meV per atom in nine of ten, but about one magnetic run in fifty ended in another state."}, "notes": ["A learned potential took the relaxation's first steps, and DFT finished it. No distortion of lower symmetry was looked for, except any that an order of spins or orbitals brings, so the crystal may be unstable against one.", "The hull is built from a list of measured and predicted phases of these elements, in the same method. Most of those were relaxed by a learned potential and then loosely by DFT, which in a few left the potential's cell as it was.", "In our tests the cohesive energies of 22 transition metals missed by 0.4 eV per atom on average, and a compound carries its elements' errors in proportion.", "The states at the Fermi level are averaged over about 0.1 eV.", "The formation energy is relative to double hcp La, fcc Ag and α-Ga.", "Our list of phases has no other structure of this formula, so none was compared.", "The relaxed crystal is itself among the listed phases, one from the Materials Project."], "caution": "Some of these results are doubtful; see the notes after them.", "values": {"formation_energy_eV_per_atom": -0.455, "energy_above_hull_meV_per_atom": 25, "cohesive_energy_eV_per_atom": 3.85, "band_gap_eV": 0.0, "states_at_fermi_level_per_eV_per_atom": 0.8, "unenhanced_sommerfeld_coefficient_mJ_per_K2_per_mol_of_atoms": 1.88, "density_g_per_cm3": 6.86, "volume_Å3_per_atom": 27.55, "magnetic_order": "ferromagnetic", "kind_of_order_is_decided_in_this_method": false, "net_moment_μB_per_formula_unit": 0.27, "dimensions_of_bonding": 3, "is_polar": false, "nearest_neighbours_Å": {"La–Ag": 3.3, "La–Ga": 3.3}, "neighbours": {"La": "4 Ga at 3.30 Å, 4 Ag at 3.30 Å and 6 La at 3.81 Å", "Ag": "8 La at 3.30 Å [cube]", "Ga": "8 La at 3.30 Å [cube]"}, "shortest_distances_of_other_pairs_Å": {"Ag–Ga": 3.81}, "lowest_mixture_of_other_formulas": [{"formula": "LaGa", "space_group": "Cmcm", "share_of_atoms": 0.5, "formation_energy_eV_per_atom": -0.69, "structure_is_from": "the Materials Project"}, {"formula": "LaAg", "space_group": "Pnma", "share_of_atoms": 0.5, "formation_energy_eV_per_atom": -0.268, "structure_is_by_analogy": true}], "energy_above_that_mixture_meV_per_atom": 25}, "structure": {"cell": {"a": 7.61}, "sites": [["La", "8c", 0.25, 0.25, 0.25], ["Ag", "4a", 0, 0, 0], ["Ga", "4b", 0.5, 0.5, 0.5]], "relaxed_in": "r²SCAN", "before_relaxation": {"source": "a calculated one from the Materials Project", "space_group": "Fm-3m", "cell": {"a": 7.609}, "sites": [["La", "8c", 0.25, 0.25, 0.25], ["Ag", "4a", 0, 0, 0], ["Ga", "4b", 0.5, 0.5, 0.5]]}}, "notes_on_the_results": {"notes": ["Its moments are too faint for the states to be ranked, so the kind of order isn't decided.", "DFT often gives a metal weak moments that the real one lacks, so this one's may not be real."]}, "run_times": {"relaxation_and_ground_state": ["The learned potential PET-MAD, first guess at the structure, which DFT may not use (4 atoms): 16 s on 4 vCPUs (AMD EPYC).", "r²SCAN single point, 10 runs: from 5 s (4 atoms, 7×7×7 k-mesh, light settings) to 71 s (8 atoms, 256 k-points, spin-polarised, light settings) on 4 vCPUs (AMD EPYC), summing to 3.3 min.", "r²SCAN relaxation (4 atoms, 7×7×7 k-mesh, spin-polarised, 4 steps): 14 s on 4 vCPUs (AMD EPYC).", "r²SCAN relaxation (4 atoms, 2,000 k-points, spin-polarised, 4 steps): 11 s on 16 vCPUs (AMD EPYC).", "r²SCAN single point with band energies (4 atoms, 2,000 k-points, bands at 72 k-points, spin-polarised): 13 s on 4 vCPUs (AMD EPYC).", "Together these used 19 vCPU-minutes."]}}